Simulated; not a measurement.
{"formula": "K2Sb2Te3S", "space_group": "P1", "property": "relaxed structure and formation energy", "method": {"name": "r²SCAN+rVV10", "program": "dft"}, "notes": ["DFT took every step of the relaxation. No distortion of lower symmetry was looked for, except any that an order of spins or orbitals brings, so the crystal may be unstable against one.", "The values with spin–orbit coupling rest on a further run, with no atom moved. All the others leave it out.", "The hull is built from a list of measured and predicted phases of these elements, in the same method. Most of those were relaxed by a learned potential and then loosely by DFT, which in a few left the potential's cell as it was.", "A label such as K1 counts that element's sites, in the structure's order.", "The formation energy is relative to bcc K, rhombohedral Sb, trigonal Te and orthorhombic S₈.", "Our list of phases has no other structure of this formula, so none was compared.", "Without spin–orbit coupling, a narrow gap in r²SCAN+rVV10 of a compound of Sb, Te, Hg or Tl can be too wide as well as too narrow.", "With spin–orbit coupling a gap in r²SCAN+rVV10 is usually too narrow, so it needn't be nearer the real one than the gap without."], "caution": "Some of these results are doubtful; see the notes after them.", "structure": {"cell": {"a": 6.359, "b": 6.809, "c": 7.644, "alpha": 108.26, "beta": 113.32, "gamma": 92.23}, "sites": [["K", "1a", 0, 0, 0], ["K", "1a", 0.3152, 0.7265, 0.6109], ["Sb", "1a", 0.5498, 0.4459, 0.1039], ["Sb", "1a", 0.8093, 0.3144, 0.6292], ["Te", "1a", 0.2642, 0.2421, 0.6524], ["Te", "1a", 0.5786, 0.0601, 0.161], ["Te", "1a", 0.9851, 0.5319, 0.0907], ["S", "1a", 0.7883, 0.6348, 0.5595]], "relaxed_in": "r²SCAN+rVV10", "before_relaxation": {"source": "a calculated one from the Open Quantum Materials Database", "space_group": "P1", "cell": {"a": 6.706, "b": 7.104, "c": 7.676, "alpha": 112.28, "beta": 108.28, "gamma": 94.39}, "sites": [["K", "1a", 0, 0, 0], ["K", "1a", 0.3139, 0.7265, 0.5429], ["Sb", "1a", 0.5905, 0.4641, 0.0613], ["Sb", "1a", 0.77, 0.3195, 0.5474], ["Te", "1a", 0.369, 0.2574, 0.6004], ["Te", "1a", 0.5349, 0.0755, 0.0808], ["Te", "1a", 0.996, 0.5137, 0.0239], ["S", "1a", 0.7917, 0.6463, 0.5128]]}}, "values": {"formation_energy_eV_per_atom": -0.641, "energy_above_hull_meV_per_atom": 35, "cohesive_energy_eV_per_atom": 2.89, "band_gap_eV": 1.06, "gap_is_direct": false, "least_direct_gap_eV": 1.2, "density_g_per_cm3": 4.31, "volume_Å3_per_atom": 35.45, "magnetic_order": "none", "formation_energy_with_spin_orbit_eV_per_atom": -0.635, "band_gap_with_spin_orbit_eV": 0.9, "least_direct_gap_with_spin_orbit_eV": 1.08, "dimensions_of_bonding": 3, "is_polar": true, "nearest_neighbours_Å": {"Sb–S": 2.4, "Sb–Te": 2.8, "K–S": 3.2}, "neighbours": {"K1": "1 S at 3.20 Å, 6 Te (4 at 3.35 to 3.48 and 2 at 4.29 to 4.32 Å), 2 Sb at 3.92 and 4.19 Å and 2 K at 4.11 and 4.23 Å [1 more Te at 5.02 Å]", "K2": "2 S at 3.23 and 3.24 Å and 4 Te at 3.43 to 3.71 Å [KS₂Te₄ octahedron, angles 72 to 109°]", "Sb1": "4 Te (3 at 2.80 to 3.00 and 1 at 3.63 Å) and 1 S at 2.99 Å [1 more Te at 4.06 Å]", "Sb2": "1 S at 2.40 Å and 4 Te (3 at 2.90 to 3.12 and 1 at 3.56 Å)", "Te1": "3 Sb (1 at 2.90, 1 at 3.00 and 1 at 3.56 Å, the nearest two 100° apart) and 4 K (2 at 3.43 to 3.47 and 2 at 4.29 to 4.32 Å)", "Te2": "2 Sb at 2.80 and 3.12 Å and 3 K (2 at 3.35 and 1 at 3.71 Å)", "Te3": "3 Sb (1 at 2.85, 1 at 3.06 and 1 at 3.63 Å, the nearest two 97° apart) and 3 K (1 at 3.44, 1 at 3.47 and 1 at 3.48 Å)", "S": "2 Sb at 2.40 and 2.99 Å and 3 K (1 at 3.20, 1 at 3.23 and 1 at 3.24 Å)"}, "lowest_mixture_of_other_formulas": [{"formula": "KSbTe2", "space_group": "R-3m", "share_of_atoms": 0.75, "formation_energy_eV_per_atom": -0.611, "structure_is_by_analogy": true}, {"formula": "KSbS2", "space_group": "C2/c", "share_of_atoms": 0.25, "formation_energy_eV_per_atom": -0.869, "structure_is_from": "the Materials Project"}], "energy_above_that_mixture_meV_per_atom": 35}, "notes_on_the_results": {"notes": ["The crystal's relaxation moved far from the starting structure.", "Through its 4 Te and 1 S, each Sb shares edges with 3 Sb, and corners with 2 Sb (Sb–Te–Sb 157 to 159°). That count leaves out K.", "No moments survive from a start with parallel spins.", "The band gap is indirect, from a point near k = (0.45, 0.18, −0.52) to a point near k = (0.43, −0.5, 0.23). The least direct gap lies at a point near k = (0.45, 0.5, −0.58). Here k is in the reciprocal axes of the conventional cell."], "on_the_method": {"known_error": "On compounds with a large volume per atom in our tests, it missed measured formation enthalpies by 0.06 eV per atom and volumes by 1.7% on average. Its competing phases and elements may have used any of our builds. Put on one zero, their energies agreed within 0.13 meV per atom in nine of ten, but about one magnetic run in fifty ended in another state."}}, "run_times": {"relaxation_and_ground_state": ["The learned potential PET-MAD, first guess at the structure, which DFT may not use (8 atoms): 14 s on 4 vCPUs (Intel Xeon).", "r²SCAN+rVV10 single point, 3 runs (8 atoms): from 9 s (3×3×3 k-mesh) to 49 s (36 k-points, spin-polarised) on 4 vCPUs (Intel Xeon), summing to 1.8 min.", "r²SCAN+rVV10 relaxation, 6 runs (8 atoms): from 17 s (36 k-points, 11 steps) to 88 s (150 k-points, 9 steps) on 16 vCPUs (Intel Xeon), summing to 4.6 min.", "r²SCAN+rVV10 single point with band energies, 3 runs (8 atoms, 36 k-points): from 16 s (bands at 68 k-points) to 25 s (bands at 155 k-points) on 16 vCPUs (Intel Xeon), summing to 64 s.", "r²SCAN+rVV10 single point with band energies (8 atoms, 36 k-points, bands at 15 k-points): 17 s on 4 vCPUs (Intel Xeon).", "r²SCAN+rVV10+SOC single point with band energies, 2 runs (8 atoms, 3×3×3 k-mesh): 20 s (with a search for the band edges over many further k-points) and 25 s (bands at 16 k-points) on 16 vCPUs (Intel Xeon).", "Together these used 1.9 vCPU-hours."]}}